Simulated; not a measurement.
{"material": "amorphous Si₉₂La₈ oxynitride with 65% N", "nominal_atomic_percent": {"La": 3.23, "N": 38.78, "O": 20.88, "Si": 37.11}, "how_its_cells_were_made": "The learned potential PET-MAD-S 1.6 cooled 6 melts of about 100 atoms (starting temperature 3500 to 4400 K) at 76 to 96 K/ps, with its pressure corrected to DFT's, to 45% of their starting temperature, and then to 300 K in a few ps. VASP, in r²SCAN+rVV10 without spin, then relaxed each glass's atoms and volume at 0 K. Springs kept the hot anions from pairing. So fast a quench leaves more disorder than a real glass has, and the composition may really crystallise or unmix.", "cell": "Number 3 of 6. One cell's values scatter about the glass's.", "atoms_in_the_cell": {"La": 4, "N": 38, "O": 21, "Si": 36}, "structure": {"method": "A learned potential's quench, last relaxed in r²SCAN+rVV10 by our DFT code.", "cubic_cell_side_angstrom": 10.471, "positions_angstrom": {"La": [[1.33, 2.21, 8.41], [4.37, 2.54, 3.94], [10.0, 2.94, 2.13], [6.12, 9.9, 7.57]], "N": [[8.49, 1.14, 1.07], [9.67, 5.35, 6.06], [6.28, 1.15, 3.61], [8.05, 1.05, 8.84], [5.88, 4.22, 3.25], [5.62, 5.46, 9.17], [7.17, 9.31, 4.96], [1.94, 7.45, 8.24], [5.99, 10.42, 10.26], [8.54, 3.13, 4.22], [4.83, 0.26, 5.62], [7.83, 1.13, 6.02], [9.43, 3.11, 7.11], [7.42, 9.2, 2.17], [2.28, 5.66, 5.55], [6.2, 2.6, 0.4], [6.42, 7.59, 0.1], [8.39, 4.96, 8.9], [4.28, 6.44, 2.49], [6.45, 2.88, 7.93], [1.43, 9.83, 4.1], [3.93, 3.34, 9.03], [2.83, 5.69, 10.34], [7.33, 4.96, 1.02], [2.47, 9.54, 6.78], [3.71, 1.37, 0.67], [10.13, 9.24, 1.79], [5.18, 6.19, 5.25], [0.69, 5.39, 8.24], [6.83, 6.88, 2.95], [6.59, 7.53, 7.55], [4.5, 9.05, 1.25], [1.83, 1.9, 2.83], [0.42, 7.64, 6.0], [4.3, 3.6, 6.14], [4.35, 4.03, 1.2], [2.24, 1.57, 5.63], [8.89, 6.8, 0.79]], "O": [[10.09, 4.35, 0.41], [1.99, 10.17, 1.4], [4.75, 8.94, 3.73], [3.61, 5.63, 7.65], [8.53, 9.44, 7.38], [9.15, 9.06, 9.81], [3.09, 9.96, 9.41], [2.28, 7.98, 2.55], [2.15, 4.85, 2.72], [3.97, 1.28, 7.69], [0.59, 3.69, 4.55], [4.47, 8.15, 8.67], [0.09, 6.07, 3.79], [0.77, 7.41, 0.08], [1.13, 2.06, 0.25], [10.19, 10.22, 5.8], [7.89, 6.86, 5.21], [0.21, 0.34, 8.46], [6.97, 5.01, 6.75], [9.29, 8.15, 4.0], [8.96, 0.59, 3.59]], "Si": [[1.36, 5.14, 4.16], [6.21, 9.08, 0.92], [9.61, 4.81, 7.69], [8.78, 5.21, 0.1], [7.22, 1.27, 10.44], [7.76, 1.65, 4.29], [3.35, 0.49, 6.31], [1.23, 9.23, 2.49], [4.19, 10.29, 0.15], [5.57, 5.85, 3.56], [8.74, 10.31, 2.1], [9.57, 3.75, 5.38], [1.63, 1.03, 4.22], [3.91, 5.24, 6.08], [1.03, 9.22, 5.73], [7.27, 6.67, 1.31], [3.96, 5.06, 9.15], [3.93, 8.13, 2.55], [5.75, 10.15, 4.35], [3.31, 5.34, 1.58], [6.64, 6.51, 6.23], [4.5, 2.75, 0.1], [8.57, 10.05, 5.83], [2.95, 8.76, 8.28], [9.66, 6.83, 5.02], [7.67, 8.15, 3.73], [9.23, 10.22, 8.69], [5.83, 7.17, 9.0], [4.73, 2.79, 7.54], [6.1, 3.95, 1.57], [1.35, 6.47, 6.89], [6.82, 4.57, 8.3], [2.11, 1.3, 1.27], [7.97, 2.11, 7.44], [1.48, 6.42, 9.5], [9.85, 8.14, 0.5]]}}, "density": {"method": "The volume that VASP's r²SCAN+rVV10 gave after the learned potential's quench.", "known_error": "It was 4% from the measured density (root mean square) in 45 oxide glasses and dense films.", "g_per_cm3": 3.52}, "thermal_conductivity": {"method": "Calculated by the harmonic theory of Allen and Feldman, in r²SCAN+rVV10 without spin, by our plane-wave PAW DFT code. That relaxed the cell's atoms again at its volume, to 0.003 eV/Å, and found its force constants by perturbation theory, at 500 eV and Γ. They were interpolated to 4×4×4 wavevectors, with the long-ranged forces of the Born charges. A mode's diffusivity sums its couplings to the others by the heat flux, and we gave that sum's delta function a Gaussian's standard deviation of 1.7 meV, which is four spacings of the lower half of the modes. The modes have Bose–Einstein statistics, and the structure is frozen at every temperature. Anharmonicity, the long free paths of sound waves, any electrons' heat and a film's interfaces are left out.", "known_error": "It usually reads low, and it failed its check on films. For about 55 bulk oxide glasses at room temperature, it gave a median 0.8 of the measured value, and 0.65 to 1.1 for eight in ten. About a quarter of those were measured as diffusivities, which we multiplied by our own heat capacities. For 19 oxide and nitride films the median was 0.8 too, but that range was 0.5 to 1.6, and it predicted the changes between one laboratory's films no better than assuming none. In–Zn and In–Ga–Zn oxides read 0.45 to 0.75, and no oxide of Hf or Zr could be checked. Other temperatures are nearly unchecked, and the cold values can be much lower still, as Si₃N₄'s was at 100 K.", "at_300_k_w_per_m_k": 1.09, "along_x_y_and_z_at_300_k_w_per_m_k": [1.09, 1.02, 1.14], "by_temperature_w_per_m_k": {"100 K": 0.382, "150 K": 0.631, "200 K": 0.826, "250 K": 0.973, "300 K": 1.09, "400 K": 1.24, "500 K": 1.33, "600 K": 1.39}}, "dielectric_response": {"method": "Perturbation theory in r²SCAN+rVV10 by our DFT code, on a shifted 2×2×2 mesh, with the ions' part from the harmonic modes at Γ. One soft mode can dominate that part in a cell.", "known_error": "These weren't themselves checked against measurements. In 356 oxide cells both constants were a median 2% above those of a method in VASP, whose static constant erred by about 25% against measured oxides. That one was 1.6 to 1.8 times too high for five of nine films with much La or Zr, and only 0.4 to 0.6 of the four highest measured constants, those of Nb₂O₅, SrTa₂O₆, LaLuO₃ and a bismuth borate.", "electronic_dielectric_constant": 3.85, "static_dielectric_constant": 9.72, "mean_born_charges_e": {"La": 4.03, "N": -2.41, "O": -2.07, "Si": 3.3}}, "run_times": ["r²SCAN+rVV10 relaxation, perturbation theory with a field and Allen–Feldman sums in our DFT code (99 atoms): 352 s on 16 vCPUs (AMD EPYC)."]}